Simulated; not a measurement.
{"formula": "Li2BeF4", "space_group": "R-3", "property": "relaxed structure and ground state", "method": {"name": "PBE", "program": "dft", "in_general": "The crystal is relaxed with density functional theory in a plane-wave PAW code, using PBE, a GGA functional, with spin. DFT starts from a learned potential's guess (PET-MAD or PET-OMat) where that lies near the starting structure, and from the starting structure too where the guess goes far. A few collinear magnetic orders are tried wherever a moment survives, and the relaxation keeps the starting symmetry unless such an order lowers it. All this is at 0 K, for perfectly ordered crystals, without zero-point energy, spin–orbit coupling, a Hubbard U or long-range dispersion forces."}, "values": {"volume_Å3_per_atom": 11.26, "density_g_per_cm3": 2.08, "formation_energy_eV_per_atom": -3.118, "band_gap_eV": 7.67, "least_direct_gap_eV": 7.67, "magnetic_order": "none"}, "structure": {"cell": {"a": 13.487, "c": 9.008}, "sites": [["Li", "18f", 0.0136, 0.207, 0.0845], ["Li", "18f", 0.0198, 0.2135, 0.418], ["Be", "18f", 0.0135, 0.2101, 0.7507], ["F", "18f", 0.0043, 0.3215, 0.7502], ["F", "18f", 0.0741, 0.204, 0.896], ["F", "18f", 0.0795, 0.2072, 0.6076], ["F", "18f", 0.1037, 0.2152, 0.2506]], "relaxed_in": "PBE", "starting_structure": "a measured one from the Crystallography Open Database", "before_relaxation": {"space_group": "R-3", "cell": {"a": 13.29, "c": 8.91}, "sites": [["Li", "18f", 0.0163, 0.2073, 0.0849], ["Li", "18f", 0.0215, 0.2154, 0.4184], ["Be", "18f", 0.0155, 0.2117, 0.7507], ["F", "18f", 0.0059, 0.3232, 0.7514], ["F", "18f", 0.075, 0.2035, 0.8959], ["F", "18f", 0.0818, 0.2092, 0.6077], ["F", "18f", 0.1058, 0.2163, 0.2519]]}}, "measured": ["Measured at an unlisted temperature: a = 13.290 Å and c = 8.910 Å (Burns and Gordon, Acta Crystallographica 20, 135, 1966; COD 2310361). The relaxed volume is 4.1% larger. In the measured cell, the relaxed fractional coordinates put every atom within 0.04 Å of its measured place."], "notes_on_the_results": {"notes": ["Relaxed Li₂BeF₄: space group R-3, 42 atoms in the primitive cell, 11.26 Å³ per atom, 2.08 g/cm³", "Neighbours: Li1 and Li2 have 4 F at 1.88 to 1.92 Å [LiF₄ tetrahedron, angles 104 to 117°]. Be has 4 F (2 at 1.57 and 2 at 1.58 Å) [BeF₄ tetrahedron]. F1, F2, F3 and F4 have 1 Be at 1.57 to 1.58 Å and 2 Li at 1.88 to 1.92 Å. The shortest Li–Be distance is 3.00 Å and Li–Li 3.01 Å.", "Formation energy: −3.118 eV per atom, from bcc Li (space group Im-3m), hcp Be (space group P6_3/mmc) and F₂ molecules.", "Magnetism: no moments survive from a start with parallel spins.", "Band gap (PBE): 7.67 eV, direct, at Γ. The valence bands are as high at a point near k = (0.07, 0, 0.27), to within 0.01 eV. Here k is in the reciprocal axes of the conventional cell."]}, "run_times": {"this_calculation": ["The learned potential PET-MAD, first guess at the structure, which DFT may not use (42 atoms): 11 s on 4 vCPUs (AMD EPYC).", "PBE single point (42 atoms, 3×3×3 k-mesh, spin-polarised): 11 s on 4 vCPUs (AMD EPYC).", "PBE single point (42 atoms, 100 k-points): 26 s on 16 vCPUs (Intel Xeon).", "PBE relaxation (42 atoms, 3×3×3 k-mesh, 6 steps): 6 s on 16 vCPUs (AMD EPYC).", "PBE single point with band energies, 2 runs (42 atoms, 3×3×3 k-mesh): 9 s (bands at 22 k-points) and 21 s (bands at 48 k-points) on 16 vCPUs (AMD EPYC).", "Together these used 18 vCPU-minutes."]}}